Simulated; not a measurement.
{"material": "GaN with Gd on 8.33% of the cation sites, as a (0001) film at +1% biaxial strain", "series": ["GaN with 4 X on cation sites, in a cell of 48 formula units, as a film at +1% strain: the element X changes", "GaN with 4 Gd on cation sites, in a cell of 48 formula units, as a film: the strain changes", "GaN with n Gd on cation sites, in a cell of 48 formula units, as a film at +1% strain: the number n changes"], "method": "Plane-wave PAW DFT in our DFT code, with static nuclei, in a neutral periodic cell of 48 formula units, Ga44Gd4N48. Structures were searched with the learned potential PET-MAD, which also proposed the steps, and relaxed on r²SCAN+rVV10's forces at the k-point (¼, ¼, ¼). Values in r²SCAN, PBEsol and LDA are each relaxed again in that functional, on its own lattice, and HSE06's are single points on the r²SCAN+rVV10 structures. Energies, gaps and charges are taken on four k-points that include Γ, after a search for lower electronic states, which also tries spin in the main method, and in the others if the gap is narrow. A gap is between the last filled and the first empty level there, a defect's included. The smooth cutoff is centred at 570 eV, or 510 eV in HSE06. The film is a bulk cell with no surfaces, whose plane is held at this strain from the same composition's stress-free wurtzite phase (positive is tensile). Its height is free. The cations are in one fixed quasi-random arrangement. The 4f shell of Gd is held in the core. Coordinations are Hoppe's effective ones, with their weighted bond lengths. The dopants' and vacancies' sites aren't searched again in the reversed state, so it can differ in energy. Uniform reversal is a climbing elastic band on which the columns of atoms along c are held in step. The atoms are otherwise free. A barrier is its top over the starting state. That top wasn't tested for a second unstable direction, so a lower way may lie beside it. The polarisation is half the charge that a reversal moves along c, by Berry phases. Those phases, and the images' and the reversed state's energies, are at (¼, ¼, ¼). The steepest slope is the field along c at which the band's own path would run downhill throughout. Nothing is relaxed in a field, so it only estimates the intrinsic coercive field. Real films switch by nuclei and moving walls, at lower fields. The free path holds no atoms, and its barrier depends on the cell's size. It was searched with PET-MAD, on which its way between the saddles rests. The other methods have only the saddle that is highest in the main one.", "known_errors": ["The checks against measurements give mean differences, for r²SCAN+rVV10 unless another method is named. Our marks were set beforehand. A value's is in brackets, and changes between compositions or stresses have to be within 50% of their size, with 80% going the right way.", "The polarisation, against the remanent one of AlScN, AlBN, AlYN, AlGdN, GaScN and ZnMgO films: 7% off on 15 values (mark 10%); the changes are 37% off; 6 of 6 go the right way. This met our marks.", "The steepest slope of a uniform reversal's energy against its polarisation, in stress-free cells, against alloy films' coercive fields: 4.0 times as large on 9 values (mark 50%). This missed our marks. In clamped AlScN it's 6 times. Films switch by nuclei and moving walls.", "That slope's relative changes, against those of coercive fields: the changes are 39% off; 12 of 14 go the right way. This met our marks.", "Barriers have no measured values. Other dopants weren't checked, nor the effects of vacancies.", "VASP's r²SCAN+rVV10 differs by 1% on 6 barriers (of 228 meV per formula unit on average).", "In undoped crystals, on 24 barriers (of 409 meV per formula unit on average), the differences from the RPA are 3% for r²SCAN+rVV10, 4% for r²SCAN, 8% for PBEsol, 4% for LDA and 2% for HSE06.", "The free path is searched twice, the second time harder, and the lower sound one is kept. ", "Our DFT code warns that the Berry phases' mesh is coarse, but 2×2×4 k-points changed 7 polarisations by 0.2% at most.", "Another quasi-random arrangement of the dopants changed 12 uniform barriers by 4% on average, and 19 meV per formula unit at most."], "starting_state": {"r²SCAN+rVV10": {"a_A": 3.267, "c_A": 5.186, "c_over_a": 1.587, "mean_u": 0.3821, "least_and_most_buckling_of_a_column_A": [0.45, 0.66], "volume_per_cation_site_A3": 23.97, "by_element": {"Ga": {"coordination": 4.0, "bond_A": 1.962, "bader_charge_e": 1.65}, "Gd": {"coordination": 4.1, "bond_A": 2.241, "bader_charge_e": 1.91}, "N": {"coordination": 3.8, "bond_A": 1.97, "bader_charge_e": -1.67}}, "mean_stress_in_the_plane_GPa": 3.7}, "gap_eV": {"r²SCAN+rVV10": 2.18, "HSE06": 3.03}}, "uniform_reversal": {"by the layered hexagonal structure": {"motion": "Each buckled layer flattens, and buckles the other way.", "barrier_meV_per_formula_unit": {"r²SCAN+rVV10": 467.6, "r²SCAN": 463.3, "PBEsol": 442.0, "LDA": 463.6, "HSE06": 470.0}, "polarisation_uC_per_cm2": {"r²SCAN+rVV10": 123.1, "r²SCAN": 122.6, "PBEsol": 122.8, "LDA": 125.2}, "steepest_slope_as_a_field_there_and_back_MV_per_cm": {"r²SCAN+rVV10": [38.4, 38.4], "r²SCAN": [38.4, 38.3], "PBEsol": [36.3, 36.3], "LDA": [38.5, 38.5]}, "reversed_state's_energy_meV_per_formula_unit": {"r²SCAN+rVV10": 0.5, "r²SCAN": 0.5, "PBEsol": 0.4, "LDA": 0.4}, "r²SCAN+rVV10": {"anions'_mean_travel_against_the_cations_A": 1.222, "effective_charge_of_an_anion_over_that_travel_e": -3.01, "images": {"charge_switched_uC_per_cm2": [0.0, 5.6, 18.3, 35.9, 59.1, 88.5, 123.1, 157.8, 188.1, 212.2, 230.5, 241.7, 246.2], "energy_meV_per_formula_unit": [0.0, 10.8, 55.2, 145.0, 276.8, 408.9, 468.1, 408.5, 271.2, 133.8, 44.6, 8.4, 0.5], "largest_force_left_eV_per_A": 0.05}}, "top": {"r²SCAN+rVV10": {"a_A": 3.267, "c_A": 5.015, "c_over_a": 1.535, "mean_u": 0.5, "least_and_most_buckling_of_a_column_A": [-0.01, 0.01], "volume_per_cation_site_A3": 23.18, "by_element": {"Ga": {"coordination": 3.1, "bond_A": 1.875, "bader_charge_e": 1.68}, "Gd": {"coordination": 4.3, "bond_A": 2.215, "bader_charge_e": 1.9}, "N": {"coordination": 3.0, "bond_A": 1.879, "bader_charge_e": -1.7}}, "mean_stress_in_the_plane_GPa": -11.9}, "gap_eV": {"r²SCAN+rVV10": 2.06, "HSE06": 2.87}}}}, "lowest_free_path_found": {"search": "PET-MAD relaxed 10 paths, towards 1 reversed state. The one that was kept, by its r²SCAN+rVV10 top, began as the route by the layered hexagonal structure, taken by single columns. It has 20 high summits in PET-MAD, of which r²SCAN+rVV10 refined 2.", "barrier_meV_per_formula_unit": {"r²SCAN+rVV10": 95.2, "r²SCAN": 89.8, "PBEsol": 89.6, "LDA": 95.8, "HSE06": 87.8}, "r²SCAN+rVV10": {"barrier_eV_per_cell": 4.57, "barrier_over_the_lowest_uniform_one": 0.2, "columns_at_the_top": {"under a fifth of the way": 15, "on their way": 1, "over four fifths of the way": 8}}, "top": {"r²SCAN+rVV10": {"a_A": 3.267, "c_A": 5.263, "c_over_a": 1.611, "mean_u": 0.4642, "least_and_most_buckling_of_a_column_A": [-0.69, 0.69], "volume_per_cation_site_A3": 24.33, "by_element": {"Ga": {"coordination": 3.9, "bond_A": 1.953, "bader_charge_e": 1.65}, "Gd": {"coordination": 4.1, "bond_A": 2.252, "bader_charge_e": 1.93}, "N": {"coordination": 3.8, "bond_A": 1.961, "bader_charge_e": -1.68}}, "mean_stress_in_the_plane_GPa": 1.9}, "gap_eV": {"r²SCAN+rVV10": 1.97, "HSE06": 2.82}}}, "changes": {"from": "GaN with Gd on 8.33% of the cation sites, as a (0001) film at 0% biaxial strain", "the barrier to uniform reversal by the layered hexagonal structure, in meV per formula unit": {"r²SCAN+rVV10": -45.8, "r²SCAN": -40.5, "PBEsol": -43.8, "LDA": -47.7, "HSE06": -41.5, "methods_agree_on_the_sign": "yes"}, "the barrier on the lowest free path found, in meV per formula unit": {"r²SCAN+rVV10": -4.9, "r²SCAN": -4.4, "PBEsol": -4.5, "LDA": -5.0, "HSE06": -3.8, "methods_agree_on_the_sign": "yes"}, "the polarisation that reverses by the layered hexagonal structure, in μC/cm²": {"r²SCAN+rVV10": -4.1, "r²SCAN": -4.0, "PBEsol": -4.1, "LDA": -4.3, "methods_agree_on_the_sign": "yes"}}, "r²SCAN+rVV10_structure_at_the_top_by_the_layered_hexagonal_structure": {"cell_A": [[9.802, 0.0, 0.0], [0.0, 11.318, 0.0], [0.0, 0.0, 10.03]], "fractional_positions": {"Ga": "0.0012 0.0013 0.9733; 0.1661 0.2516 0.9724; 0.0030 0.1677 0.2134; 0.1633 0.4187 0.2120; 0.9911 0.0025 0.4669; 0.1582 0.2513 0.4669; 0.9997 0.1684 0.7286; 0.1614 0.4159 0.7214; 0.0003 0.4999 0.9702; 0.1645 0.7504 0.9673; 0.0034 0.6663 0.2148; 0.1636 0.9144 0.2124; 0.9888 0.4991 0.4697; 0.1558 0.7510 0.4722; 0.9991 0.6642 0.7278; 0.1603 0.9163 0.7250; 0.3317 0.9989 0.9702; 0.5001 0.2458 0.9743; 0.3291 0.1683 0.2114; 0.4984 0.4085 0.2178; 0.5075 0.2472 0.4682; 0.3286 0.1607 0.7309; 0.3322 0.5005 0.9679; 0.4996 0.7517 0.9616; 0.3290 0.6703 0.2074; 0.4973 0.9238 0.2141; 0.5068 0.7528 0.4812; 0.3282 0.6740 0.7301; 0.5025 0.9174 0.7296; 0.6684 0.9986 0.9692; 0.8339 0.2479 0.9739; 0.6679 0.1647 0.2124; 0.8366 0.4088 0.2088; 0.6760 0.0011 0.4739; 0.8336 0.2488 0.4676; 0.6730 0.1581 0.7285; 0.8396 0.4143 0.7335; 0.6689 0.4991 0.9711; 0.8356 0.7516 0.9696; 0.8379 0.9228 0.2163; 0.6761 0.4981 0.4732; 0.8372 0.7522 0.4759; 0.6736 0.6728 0.7254; 0.8389 0.9171 0.7270", "Gd": "0.3316 0.9995 0.4707; 0.5045 0.4117 0.7239; 0.3282 0.5060 0.4638; 0.6664 0.6673 0.2219", "N": "0.0023 0.0052 0.2065; 0.1654 0.2518 0.2075; 0.9982 0.1645 0.4795; 0.1402 0.4101 0.4504; 0.0010 0.0029 0.7338; 0.1675 0.2516 0.7317; 0.9997 0.1681 0.9624; 0.1681 0.4181 0.9842; 0.9955 0.5020 0.2057; 0.1647 0.7479 0.2044; 0.9983 0.6610 0.4826; 0.1394 0.9092 0.4554; 0.0012 0.4981 0.7343; 0.1612 0.7537 0.7352; 0.9975 0.6664 0.9601; 0.1673 0.9168 0.9822; 0.3300 0.0032 0.2227; 0.4975 0.2444 0.2087; 0.3316 0.1915 0.4716; 0.5208 0.4095 0.4756; 0.3279 0.9943 0.7185; 0.5022 0.2216 0.7326; 0.3309 0.1647 0.9706; 0.4976 0.4152 0.9649; 0.3362 0.5020 0.2208; 0.4795 0.7641 0.2083; 0.3317 0.6968 0.4766; 0.5251 0.9116 0.4874; 0.3138 0.5103 0.7129; 0.5023 0.7484 0.7343; 0.3329 0.6660 0.9623; 0.4984 0.9192 0.9561; 0.6668 0.9978 0.2072; 0.8371 0.2448 0.2248; 0.6696 0.1632 0.4582; 0.8326 0.4128 0.4716; 0.6731 0.9954 0.7362; 0.8312 0.2492 0.7168; 0.6692 0.1658 0.9827; 0.8354 0.4127 0.9706; 0.6667 0.4769 0.2035; 0.8556 0.7624 0.2351; 0.6688 0.6633 0.4707; 0.8338 0.9172 0.4725; 0.6901 0.5122 0.7397; 0.8378 0.7538 0.7103; 0.6690 0.6692 0.9758; 0.8356 0.9156 0.9709"}}, "run_times": ["one route's r²SCAN+rVV10 relaxations and elastic bands in our DFT code, with starts and steps from PET-MAD (96 atoms): 1,346 s on 8 vCPUs (Intel Xeon).", "a search for paths with PET-MAD, and its r²SCAN+rVV10 saddles in our DFT code, 2 runs (96 atoms): 3,018 to 7,953 s each on 16 vCPUs (Intel Xeon).", "r²SCAN+rVV10 single points in our DFT code, with a search for lower electronic states and Bader charges (96 atoms): 400 s on 8 vCPUs (AMD EPYC).", "the phases, bands and saddle relaxed again in r²SCAN, in our DFT code, with steps from PET-MAD (96 atoms): 648 s on 8 vCPUs (AMD EPYC).", "r²SCAN single points in our DFT code, with a search for lower electronic states (96 atoms): 274 s on 8 vCPUs (AMD EPYC).", "the phases, bands and saddle relaxed again in PBEsol, in our DFT code, with steps from PET-MAD (96 atoms): 753 s on 8 vCPUs (AMD EPYC).", "PBEsol single points in our DFT code, with a search for lower electronic states (96 atoms): 133 s on 8 vCPUs (AMD EPYC).", "the phases, bands and saddle relaxed again in LDA, in our DFT code, with steps from PET-MAD (96 atoms): 875 s on 8 vCPUs (AMD EPYC).", "LDA single points in our DFT code, with a search for lower electronic states (96 atoms): 196 s on 8 vCPUs (Intel Xeon).", "HSE06 single points in our DFT code, with a search for lower electronic states (96 atoms): 31 s on one H100.", "r²SCAN+rVV10 single points in our DFT code, with a search for lower electronic states and Berry phases (96 atoms): 579 s on 8 vCPUs (Intel Xeon).", "r²SCAN single points in our DFT code, with a search for lower electronic states and Berry phases (96 atoms): 449 s on 8 vCPUs (AMD EPYC).", "PBEsol single points in our DFT code, with a search for lower electronic states and Berry phases (96 atoms): 479 s on 8 vCPUs (Intel Xeon).", "LDA single points in our DFT code, with a search for lower electronic states and Berry phases (96 atoms): 271 s on 8 vCPUs (AMD EPYC)."]}